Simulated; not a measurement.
{"material": "amorphous Hf₅₁Ba₂₈Ti₂₁ oxide", "nominal_atomic_percent": {"Ba": 10.29, "Hf": 18.75, "O": 63.24, "Ti": 7.72}, "how_its_cells_were_made": "The learned potential PET-MAD-S 1.6 cooled 6 melts of about 101 atoms (starting temperature 4300 to 4500 K) at 95 to 99 K/ps, with its pressure corrected to DFT's, to 45% of their starting temperature, and then to 300 K in a few ps. VASP, in r²SCAN+rVV10 without spin, then relaxed each glass's atoms and volume at 0 K. Springs kept the hot anions from pairing. So fast a quench leaves more disorder than a real glass has, and the composition may really crystallise or unmix.", "cell": "Number 6 of 6. One cell's values scatter about the glass's.", "atoms_in_the_cell": {"Ba": 10, "Hf": 19, "O": 64, "Ti": 8}, "structure": {"method": "A learned potential's quench, last relaxed in r²SCAN+rVV10 by our DFT code.", "cubic_cell_side_angstrom": 11.364, "positions_angstrom": {"Ba": [[4.95, 11.29, 0.31], [7.31, 6.8, 5.84], [2.39, 9.74, 2.91], [6.07, 7.78, 9.18], [10.07, 10.79, 8.5], [1.92, 1.45, 6.5], [7.23, 9.47, 3.02], [9.25, 2.3, 5.6], [3.08, 6.3, 4.3], [8.92, 6.01, 10.77]], "Hf": [[0.3, 4.71, 5.05], [4.82, 4.0, 8.12], [2.37, 2.42, 2.69], [2.61, 9.6, 9.56], [0.62, 6.22, 1.49], [5.65, 3.44, 4.77], [7.93, 1.72, 0.45], [7.91, 3.18, 8.63], [1.58, 8.35, 6.74], [10.81, 7.91, 4.07], [10.18, 6.71, 7.52], [3.94, 6.9, 0.58], [2.03, 5.84, 8.65], [10.79, 3.03, 1.07], [6.55, 0.28, 6.6], [2.37, 3.61, 10.91], [10.95, 3.67, 8.66], [8.68, 4.65, 2.91], [5.42, 3.96, 0.42]], "O": [[4.51, 5.22, 1.83], [5.41, 5.95, 10.86], [5.46, 5.46, 4.35], [0.97, 2.08, 11.04], [11.05, 0.13, 6.11], [3.54, 3.02, 1.03], [7.98, 0.3, 10.22], [2.52, 5.66, 10.76], [5.26, 7.64, 2.16], [10.11, 6.29, 5.55], [10.0, 1.05, 0.69], [7.81, 6.56, 3.26], [2.68, 0.87, 4.1], [8.39, 11.2, 6.26], [10.15, 5.16, 1.54], [7.39, 3.4, 10.49], [9.48, 9.91, 1.44], [1.4, 6.19, 6.63], [7.02, 4.85, 1.56], [4.51, 9.75, 8.73], [3.65, 8.28, 6.1], [8.84, 2.94, 1.81], [9.64, 2.11, 8.39], [6.12, 9.61, 6.66], [3.93, 5.7, 8.01], [4.4, 0.11, 6.08], [1.24, 8.34, 4.8], [4.91, 10.77, 3.17], [7.58, 3.93, 4.51], [11.32, 5.75, 8.89], [6.62, 4.61, 7.82], [4.47, 2.54, 3.47], [10.27, 3.9, 3.96], [0.51, 6.12, 3.58], [4.32, 3.42, 10.0], [1.22, 4.13, 1.31], [9.16, 8.85, 4.86], [1.73, 3.74, 8.89], [6.82, 9.08, 11.29], [9.53, 9.09, 10.47], [2.66, 0.59, 1.42], [0.72, 10.04, 10.33], [6.31, 1.41, 4.95], [2.27, 10.15, 7.46], [4.42, 3.25, 6.33], [10.32, 3.71, 10.6], [7.43, 11.35, 1.33], [9.32, 0.41, 3.68], [0.4, 1.67, 2.44], [6.63, 1.83, 7.84], [2.11, 7.82, 8.72], [9.25, 4.65, 8.04], [2.79, 0.18, 10.17], [0.08, 7.29, 11.2], [10.9, 7.92, 2.1], [8.47, 7.3, 8.14], [0.09, 3.46, 6.63], [1.87, 3.71, 4.22], [11.13, 10.07, 3.69], [3.59, 8.7, 11.1], [11.03, 8.51, 7.29], [2.4, 7.1, 1.89], [0.57, 10.45, 1.3], [6.08, 2.18, 0.98]], "Ti": [[8.19, 10.19, 11.34], [1.47, 0.35, 0.08], [4.27, 9.76, 6.91], [9.91, 10.63, 5.02], [4.53, 0.74, 4.23], [10.93, 9.01, 0.31], [6.04, 6.07, 2.64], [10.51, 0.03, 2.25]]}}, "density": {"method": "The volume that VASP's r²SCAN+rVV10 gave after the learned potential's quench.", "known_error": "It was 4% from the measured density (root mean square) in 45 oxide glasses and dense films.", "g_per_cm3": 6.98}, "thermal_conductivity": {"method": "Calculated by the harmonic theory of Allen and Feldman, in r²SCAN+rVV10 without spin, by our plane-wave PAW DFT code. That relaxed the cell's atoms again at its volume, to 0.003 eV/Å, and found its force constants by perturbation theory, at 500 eV and Γ. They were interpolated to 4×4×4 wavevectors, with the long-ranged forces of the Born charges. A mode's diffusivity sums its couplings to the others by the heat flux, and we gave that sum's delta function a Gaussian's standard deviation of 1 meV, which is four spacings of the lower half of the modes. The modes have Bose–Einstein statistics, and the structure is frozen at every temperature. Anharmonicity, the long free paths of sound waves, any electrons' heat and a film's interfaces are left out.", "known_error": "It usually reads low, and it failed its check on films. For about 55 bulk oxide glasses at room temperature, it gave a median 0.8 of the measured value, and 0.65 to 1.1 for eight in ten. About a quarter of those were measured as diffusivities, which we multiplied by our own heat capacities. For 19 oxide and nitride films the median was 0.8 too, but that range was 0.5 to 1.6, and it predicted the changes between one laboratory's films no better than assuming none. In–Zn and In–Ga–Zn oxides read 0.45 to 0.75, and no oxide of Hf or Zr could be checked. Other temperatures are nearly unchecked, and the cold values can be much lower still, as Si₃N₄'s was at 100 K.", "at_300_k_w_per_m_k": 0.617, "along_x_y_and_z_at_300_k_w_per_m_k": [0.661, 0.597, 0.594], "by_temperature_w_per_m_k": {"100 K": 0.317, "150 K": 0.427, "200 K": 0.511, "250 K": 0.573, "300 K": 0.617, "400 K": 0.673, "500 K": 0.704, "600 K": 0.723}}, "dielectric_response": {"method": "Perturbation theory in r²SCAN+rVV10 by our DFT code, on a shifted 2×2×2 mesh, with the ions' part from the harmonic modes at Γ. One soft mode can dominate that part in a cell.", "known_error": "These weren't themselves checked against measurements. In 356 oxide cells both constants were a median 2% above those of a method in VASP, whose static constant erred by about 25% against measured oxides. That one was 1.6 to 1.8 times too high for five of nine films with much La or Zr, and only 0.4 to 0.6 of the four highest measured constants, those of Nb₂O₅, SrTa₂O₆, LaLuO₃ and a bismuth borate.", "electronic_dielectric_constant": 4.03, "static_dielectric_constant": 20.5, "mean_born_charges_e": {"Ba": 2.82, "Hf": 4.84, "O": -2.39, "Ti": 4.14}}, "run_times": ["r²SCAN+rVV10 relaxation, perturbation theory with a field and Allen–Feldman sums in our DFT code (101 atoms): 911 s on 16 vCPUs (AMD EPYC)."]}